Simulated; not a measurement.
{"formula": "NbCoRu", "space_group": "C2/m", "property": "Bader charges", "method": {"name": "r²SCAN, with Bader's analysis of the density", "program": "our DFT code", "known_error": "In our tests on over 100 crystals, our DFT code's and VASP's mean charges of an element differed by 0.01 e in the median, and by about 0.3 e at most, in perchlorates, where our DFT code's match a calculation with all the electrons."}, "notes": ["Sites are numbered by element in the order of the structure's list, and are given only where an element's atoms differ by 0.05 e or more.", "A Bader charge is not an oxidation state: in a salt it's usually smaller, and in an alloy it also counts how the atoms share the space.", "Our own script averages the atoms' charges, and gives any maximum of the density on a bond between two like atoms of a non-metal or metalloid to those atoms.", "Electrons between the atoms, as in an electride, count as an atom's unless the density has a maximum there.", "The remaining notes are on the crystal's structure and ground state.", "r²SCAN puts the magnetic metals Cr, Fe and Co too low in energy beside many of their compounds, so one that has been made can seem unstable, most of all where that element is among its competing phases.", "r²SCAN can give a metal moments that are too large, or that the real one lacks, and can choose the wrong order."], "caution": "The crystal's structure or ground state is in some doubt; see the notes after the results.", "values": {"mean_charges_e": {"Nb": 1.16, "Co": -0.37, "Ru": -0.8}, "charges_of_unlike_sites_e": {"Ru1": -0.94, "Ru2": -0.65}, "mean_basin_volumes_Å3": {"Nb": 12.9, "Co": 12.5, "Ru": 16.7}}, "structure": {"cell": {"a": 8.158, "b": 3.897, "c": 5.452, "beta": 103.82}, "sites": [["Nb", "4i", 0.3485, 0, 0.1986], ["Co", "4i", 0.3252, 0, 0.6684], ["Ru", "2a", 0, 0, 0], ["Ru", "2c", 0, 0, 0.5]], "relaxed_in": "r²SCAN", "starting_structure": "a calculated one from the Alexandria database"}, "ground_state": {"method": "r²SCAN", "program": "our DFT code", "energy_above_hull_meV_per_atom": 104, "magnetic_order": "antiferromagnetic"}, "notes_on_the_results": {"notes": ["The remaining notes are on the crystal's structure and ground state.", "Another structure of this formula, one from OQMD in space group P6_3/mmc, lies 68 meV per atom below the crystal.", "In its magnetic order, a distortion strains the crystal by up to 0.4% and shifts atoms by up to 0.02 Å, which is averaged out in the structure that is given."]}, "run_times": {"this_property": ["Our DFT code, r²SCAN single point with Bader charges, 2 runs (12 atoms, 648 k-points, spin-polarised): 92 s to 2.4 min each on 16 vCPUs (Intel Xeon)."]}}